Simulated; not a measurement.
{"formula": "CuAu4Si", "space_group": "P4/mmm", "property": "electric field gradients and quadrupole couplings", "method": {"name": "r²SCAN", "program": "dft", "known_error": "These runs use's own PAW data, which differ from the ground state's."}, "notes": ["The gradients are for atoms at rest. Vzz is the tensor's principal value of largest size. A coupling is the size of eQVzz/h, for the isotope's tabulated quadrupole moment Q (Stone, IAEA, INDC(NDS)-0833, 2021).", "Spin–orbit coupling is left out, which can move the gradients at and beside Au. In our tests it moved some heavy elements' by next to nothing, and Bi's in Bi₂Se₃ by over half."], "caution": "Some of these results are doubtful; see the notes after them.", "values": {"sites": {"Cu": {"Vzz_1e21_V_per_m2": 0.43, "asymmetry": 0.0, "isotope": "63Cu", "quadrupole_coupling_size_MHz": 2.28, "highest_NQR_line_MHz": 1.14}, "Au": {"Vzz_1e21_V_per_m2": 2.58, "asymmetry": 0.38, "Vzz_axis": "at right angles to c", "isotope": "197Au", "quadrupole_coupling_size_MHz": 34.1, "highest_NQR_line_MHz": 17.5}, "Si": {"Vzz_1e21_V_per_m2": 0.28, "asymmetry": 0.0}}}, "structure": {"cell": {"a": 4.227, "c": 5.928}, "sites": [["Cu", "1a", 0, 0, 0], ["Au", "4i", 0, 0.5, 0.2537], ["Si", "1d", 0.5, 0.5, 0.5]], "relaxed_in": "r²SCAN", "starting_structure": "a calculated one from the Alexandria database"}, "ground_state": {"method": "r²SCAN", "program": "dft", "energy_above_hull_meV_per_atom": 98, "magnetic_order": "none"}, "notes_on_the_results": {"notes": ["At Au, a coarser mesh of k-points changes the gradient by 9%.", "By Löwdin's projections in the DFT code, Au's d orbitals hold 9.68 electrons, and dxy + dx²−y² − (dxz + dyz)/2 − dz² is +0.06, with z along the axis of Vzz. These counts move charge from anions to cations, so they compare only between sites with like neighbours, and to about 0.03 electron. A positive imbalance makes Vzz more positive, but uneven p orbitals, which aren't counted, often outweigh it.", "The gradient at Au is less sure than the known error says. Those of linear gold(I) were 11 to 38% too small, and those of square-planar gold(III) up to 1.9 mm/s off, most of all where the measured one is near zero.", "At Cu and Si, a coarser mesh of k-points may change the gradient by up to a quarter, or by 0.04 × 10²¹ V/m² where it is small."]}, "run_times": {"this_property": ["r²SCAN single point with electric field gradients (6 atoms, 3,600 k-points): 37 s on 4 vCPUs (Intel Xeon).", "r²SCAN single point with electric field gradients on a coarser k-mesh as a check (6 atoms, 1,694 k-points): 14 s on 4 vCPUs (Intel Xeon).", "r²SCAN single point (6 atoms, 810 k-points): 26 s on 4 vCPUs (Intel Xeon).", "Together these used 5.1 vCPU-minutes."]}}